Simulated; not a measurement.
{"formula": "VNi2Cu", "space_group": "P4/mmm", "property": "Bader charges", "method": {"name": "r²SCAN, with Bader's analysis of the density", "program": "our DFT code", "known_error": "In our tests on over 100 crystals, our DFT code's and VASP's mean charges of an element differed by 0.01 e in the median, and by about 0.3 e at most, in perchlorates, where our DFT code's match a calculation with all the electrons."}, "notes": ["A Bader charge is not an oxidation state: in a salt it's usually smaller, and in an alloy it also counts how the atoms share the space.", "Our own script averages the atoms' charges, and gives any maximum of the density on a bond between two like atoms of a non-metal or metalloid to those atoms.", "Electrons between the atoms, as in an electride, count as an atom's unless the density has a maximum there."], "caution": "The crystal's structure or ground state is in some doubt; see the notes after the results.", "values": {"mean_charges_e": {"V": 0.88, "Ni": -0.44, "Cu": 0.0}, "mean_basin_volumes_Å3": {"V": 9.8, "Ni": 12.1, "Cu": 11.1}}, "structure": {"cell": {"a": 2.538, "c": 6.993}, "sites": [["V", "1a", 0, 0, 0], ["Ni", "2h", 0.5, 0.5, 0.2515], ["Cu", "1b", 0, 0, 0.5]], "relaxed_in": "r²SCAN", "starting_structure": "a calculated one from the Alexandria database"}, "ground_state": {"method": "r²SCAN", "program": "our DFT code", "energy_above_hull_meV_per_atom": 90, "magnetic_order": "ferromagnetic", "kind_of_order_is_decided_in_this_method": false}, "notes_on_the_results": {"notes": ["The remaining notes are on the crystal's structure and ground state.", "The magnetic order is undecided, since the lowest states are too close to rank with confidence. DFT often gives a metal weak moments that the real one lacks, so this one's may not be real."]}, "run_times": {"this_property": ["Our DFT code, r²SCAN single point with Bader charges (4 atoms, 4,732 k-points, spin-polarised): 2.1 min on 4 vCPUs (AMD EPYC)."]}}